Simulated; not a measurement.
{"formula": "CdZnSn2Sb4", "space_group": "I-4", "property": "Seebeck coefficient against doping and temperature", "of": {"carriers": "electrons"}, "method": {"name": "Boltzmann equation at a constant relaxation time, on HSE06's bands with spin–orbit coupling, as our own script fitted them to its levels and r²SCAN's", "program": "The DFT code and BoltzTraP2 26.3.1", "known_error": "In our tests on five undoped semimetals at 300 K, it had the wrong sign in two, and missed the measured coefficients by 8 to 79 μV/K, while it gave another, Fe₂VAl, a false gap of about 1 eV. In later tests with the DFT code on ScAs and WSi₂, whose bands overlap by over 1 eV, it had the right signs, and missed their small coefficients by up to 7 μV/K. In our tests on 16 doped crystals with gaps under 1 eV in r²SCAN, it missed 66 measured coefficients by 20 μV/K in the median, and nine in ten by under 70."}, "notes": ["BoltzTraP2 interpolated the bands from 212 k-points that symmetry leaves distinct, and misses further points near the edges by about 4 meV.", "The undoped values hang on the gap, and the coefficient above all on the assumption that electrons and holes have the same relaxation time. At 300 K they hold only for a perfect crystal, since a real one's defects can outnumber so few carriers.", "Each mass is that of one parabolic band with as many electrons and the same conductivity or Seebeck coefficient. Those are of the electrons alone, and count the undoped crystal's own among them.", "The values without an axis are for grains of all orientations side by side.", "While one sign of carrier conducts, the coefficient depends on how the relaxation time changes with energy, and not on its length. The second set of values has scattering in proportion to the density of states, which in doped crystals missed measurements by more, nearly always falling short, and sometimes had the wrong sign.", "Doping only moves the Fermi level in the static crystal's bands, which is crude at 10²¹ per cm³. Phonon drag and polarons are left out, and whether the crystal can be so doped or so heated isn't calculated."], "caution": "Some of these results are doubtful; see the notes after them.", "values": {"seebeck_coefficient_microvolt_per_K": null}, "structure": {"cell": {"a": 6.395, "c": 12.79}, "sites": [["Cd", "2a", 0, 0, 0], ["Zn", "2c", 0, 0.5, 0.25], ["Sn", "2b", 0, 0, 0.5], ["Sn", "2d", 0, 0.5, 0.75], ["Sb", "8g", 0.2356, 0.2612, 0.1295]], "relaxed_in": "r²SCAN+rVV10", "starting_structure": "a calculated one from the Open Quantum Materials Database"}, "ground_state": {"method": "r²SCAN+rVV10", "program": "dft", "energy_above_hull_meV_per_atom": 4, "magnetic_order": "none"}, "notes_on_the_results": {"notes": ["The fit to HSE06's levels misses by more than our check allows. So the figures are only a guide, and aren't counted as this crystal's values.", "The bands are r²SCAN's, corrected by a fit to HSE06's own levels at 59 k-points. Near the edges the fit misses a point that is left out of it by about 62 meV, on average.", "The bands have a gap of 0.16 eV, against next to no gap or overlap in r²SCAN with spin–orbit coupling.", "Within 0.3 eV of their bottom, the conduction bands have minima at Γ (one valley) and at the zone-boundary point k = (0.5, 0.5, 0) (2 valleys, 0.27 eV higher). Here k is in the reciprocal axes of the conventional cell. Valleys with a barrier of under 15 meV between them count as one.", "The undoped crystal's own electrons and holes change the coefficient by 10 μV/K or more up to 10¹⁸ per cm³ at 600 K and up to 10¹⁹ at 900 K, and the second set's often at heavier doping and lower temperature too. Those values hang on the gap, and on giving electrons and holes the same relaxation time.", "A null Seebeck coefficient at one doping is where the Fermi level would lie over 0.5 eV beyond the gap, which wasn't calculated.", "The highest power factor is sought among the dopings of 10¹⁷ to 10²¹ per cm³ that give the coefficient the carriers' own sign, and leave the Fermi level within 0.5 eV of the gap. At 300, 600 and 900 K it is still rising at one of those limits. At 300 and 600 K its coefficient is under 100 μV/K in size, so the carriers' own conduction of heat would leave a poor thermoelectric.", "The remaining notes are on the crystal's structure and ground state.", "In r²SCAN+rVV10, a gap as narrow as this crystal's is often half the real one, or less."]}, "run_times": {"this_property": ["r²SCAN single point, 2 runs (8 atoms): 11 s (32 k-points) and 42 s (432 k-points) on 4 vCPUs (AMD EPYC).", "r²SCAN single point with band energies (8 atoms, 200 k-points, bands at 146 k-points): 18 s on 16 vCPUs (AMD EPYC).", "r²SCAN single point with band energies, 2 runs (8 atoms, 200 k-points): 16 s (bands at 4 k-points) and 17 s (bands at 23 k-points) on 4 vCPUs (AMD EPYC).", "r²SCAN+SOC single point with band energies, 6 runs (8 atoms, 200 k-points): from 26 s (bands at 5 k-points) to 97 s (bands at 97 k-points) on 16 vCPUs (AMD EPYC), summing to 4.7 min.", "Gaussian-process model of a hybrid's correction to the bands, 5 runs: 1 to 2 s each on 4 vCPUs (AMD EPYC), summing to 8 s.", "HSE06+SOC single point with band energies, 4 runs (8 atoms, 16 k-points, light settings): from 3.1 min (bands at 12 k-points) to 5.0 min (bands at 18 k-points) on 16 vCPUs (AMD EPYC), summing to 16 min.", "BoltzTraP2, band interpolation and Boltzmann transport (8 atoms, 10 bands, 212 irreducible k-points): 8 s on 4 vCPUs (AMD EPYC).", "BoltzTraP2, band interpolation and search for valleys (8 atoms, 10 bands, 212 irreducible k-points): 6 s on 4 vCPUs (AMD EPYC).", "Together these used 5.6 vCPU-hours."]}}